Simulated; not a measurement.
{"property": "binding energies and charge levels of a defect pair", "host": "rock-salt MgO", "formula": "MgO", "space_group": "Fm-3m", "defect": "F on a site of O next to Li on a site of Mg", "symbol": "F_O–Li_Mg", "method": "The defects' values and the gaps are calculated by DFT, and not measured. The main ones are the hybrid HSE06's, with PBE0's and r²SCAN's beside them where those were obtained. The program is the DFT code, a plane-wave PAW code, at 420 eV, with one mean-value k-point in each supercell. In every functional the cell is held at r²SCAN's lattice, and the host's sites and the distances between them are r²SCAN's. At each charge r²SCAN relaxed many starts in the small cell (sites, bonds made or broken, spins and random moves), and the best of those in the main cell. HSE06 then relaxed the best few at the charges that might be stable, with further starts where a carrier might settle on one atom. PBE0, whose gap is wider, relaxed HSE06's lowest states again. Charged cells have Kumagai and Oba's correction (Phys. Rev. B 89, 195205), by our own code, with the static permittivity. Band edges are the perfect crystal's in the same functional, a hybrid's from a coarse mesh plus r²SCAN's change to a fine one, and they aren't shifted to the measured gap. As a check of the size, r²SCAN's lowest structures were relaxed again in the large cell. There is no spin–orbit coupling, dispersion term or vibrational energy. Each run's spin is collinear and fixed. Open shells with no net spin were tried only on dangling bonds in a covalent crystal, or where some moments had turned over by themselves. Holes on separate anions were mostly tried only with parallel spins, so their net spin is undecided.", "known_error": "Against 60 measured levels of pairs, most of them in Si and none a deep one in an oxide, this method's HSE06 missed by 0.09 eV on average and by at most 0.42, so close levels or spins may be in the wrong order, and 14 of the 60 came out metastable or at or beyond a band's edge. Against 18 measured binding energies HSE06 missed by 0.21 eV on average and by at most 0.74, nearly always binding too strongly. Other functionals' values weren't checked against measurements. Levels in wide-gap oxides and nitrides are probably less sure, since they move with the share of exact exchange. The large cell moved about 95% of r²SCAN's levels and bindings by 0.09 eV or less, though it tends to move a layered host's further. Searching 61 defects again, with three times the random moves, found a lower state in HSE06 for 5 of them, by 0.2 to 0.5 eV, and at 7 of 183 stable charges.", "definitions": "The two parts are nearest neighbours of their kinds of site, and an interstitial lies beside its partner or on an atom beside it. A binding energy is the separate parts' energy less the pair's, so it's positive where they attract. At a fixed charge the parts share it in the cheapest way that their counted states allow, which may leave a hole (h⁺) or an electron (e⁻) to the crystal. At a given Fermi level each has its own stable charge, and electrons come and go at that level. A neutral defect is the lowest of its neutral state and its charged ones with their carriers given to the crystal, at the band's edge or self-trapped. Each charge has the lowest sites, shape and spin that were found for it, so a level may join states on unlike sites. Levels are thermodynamic. Stable charges, structures and unlabelled values are HSE06's. A level at or just beyond an edge is of a localised state, and may lie inside the real gap, above all where HSE06's is too narrow. Another functional's values are for the same charges, from its own valence band, and may lie outside its own gap. They're left out where no such state was obtained in it, or its lowest isn't counted. A state isn't counted if a carrier has over 30% of its weight spread on the far half of the atoms, so shallow, hydrogen-like levels are missing, and such a donor or acceptor shows as charged across the gap. Nor is one in which the host breaks down at an extreme charge, by joining its anions with more holes than the parts bring or by further atoms leaving their sites, though most that have a milder charge's shape do count, as do most pairs with v_O at +2. Such states weren't searched in full. A state's energy is its cell's less the perfect cell's, with its electrons exchanged at the valence band's top and no reservoir for its atoms. Its nearest atoms are in Å from its middle. An atom's moment is the spin in its share of the cell, which can be a neighbour's dangling bond's. A small v is a vacancy.", "notes_with_values_in_HSE06_unless_they_name_another_method": [], "band_gap_eV": {"HSE06": 6.54, "PBE0": 7.28, "r2SCAN": 5.68}, "binding_energies": {"at_fixed_charge": [{"reaction": "F_O(+1) + Li_Mg(-1) → F_O–Li_Mg(0)", "binding_eV": {"HSE06": 0.77, "PBE0": 0.77, "r2SCAN": 0.78, "r2SCAN_in_the_large_cell": 0.76}}], "by_fermi_level_in_HSE06": [{"fermi_level": "the valence band's top", "reaction": "F_O(+1) + Li_Mg(+1) + 2 e⁻ → F_O–Li_Mg(0)", "binding_eV": {"HSE06": 0.36}}, {"fermi_level": "mid-gap", "reaction": "F_O(+1) + Li_Mg(-1) → F_O–Li_Mg(0)", "binding_eV": {"HSE06": 0.77}}, {"fermi_level": "the conduction band's bottom", "reaction": "F_O(+1) + Li_Mg(-1) → F_O–Li_Mg(0)", "binding_eV": {"HSE06": 0.77}}], "between_neutral_defects_in_HSE06": {"binding_eV": {"HSE06": 6.93}, "with_their_carriers_in_the_crystal": ["F_O(+1)"]}, "further_apart_in_r2SCAN": {"charge": 0, "about": "Some pairings beyond nearest neighbours, on the nearest pair's kinds of site, each relaxed once at its spin, with no search. A negative energy means that it's bound more strongly.", "pairings": [{"sites_apart_Å": 3.64, "energy_above_the_nearest_pair_eV": {"r2SCAN": 0.42}}, {"sites_apart_Å": 4.7, "energy_above_the_nearest_pair_eV": {"r2SCAN": 0.38}}]}}, "stable_charges_in_HSE06": [0], "charge_transition_levels": [], "parts_alone": {"F_O": {"stable_charges_in_HSE06": [1], "charge_transition_levels": [], "levels_at_or_just_beyond_an_edge_in_HSE06": [{"transition": "(+1/-1)", "above_valence_band_eV": {"HSE06": 6.85, "PBE0": 7.25, "r2SCAN": 6.15, "r2SCAN_in_the_large_cell": 6.15}, "below_conduction_band_in_HSE06_eV": -0.31, "below_conduction_band_in_PBE0_eV": 0.03}]}, "Li_Mg": {"stable_charges_in_HSE06": [1, 0, -1], "charge_transition_levels": [{"transition": "(+1/0)", "above_valence_band_eV": {"HSE06": 0.03, "PBE0": 0.39}, "below_conduction_band_in_HSE06_eV": 6.51}, {"transition": "(0/-1)", "above_valence_band_eV": {"HSE06": 0.38, "PBE0": 0.74}, "below_conduction_band_in_HSE06_eV": 6.16}]}}, "states": [{"method": "HSE06", "charge": 2, "stable_for_fermi_levels_eV": null, "net_spin_μB": 2, "structure": "One F lies on a 6-fold site of O, with 1 Li at 2.15 Å and 5 Mg at 2.17 to 2.21 Å. One Li lies on a 6-fold site of Mg, with 5 O at 1.96 to 2.24 Å and 1 F at 2.15 Å. Those two atoms are 2.15 Å apart. Its largest moments, in μB, are 0.56 on O, 0.53 on O and 0.52 on O.", "energy_eV": {"HSE06": 1479.623}, "of_which_Kumagai_Oba_correction_eV": 0.51}, {"method": "HSE06", "charge": 1, "stable_for_fermi_levels_eV": null, "net_spin_μB": 1, "structure": "One F lies on a 6-fold site of O, with 5 Mg at 2.14 to 2.21 Å and 1 Li at 2.36 Å. One Li lies on a 6-fold site of Mg, with 5 O at 1.95 to 2.31 Å and 1 F at 2.36 Å. Those two atoms are 2.36 Å apart. Its largest moments, in μB, are 0.64 on O.", "energy_eV": {"HSE06": 1479.236}, "of_which_Kumagai_Oba_correction_eV": 0.097}, {"method": "HSE06", "charge": 0, "stable_for_fermi_levels_eV": [0.0, 6.54], "net_spin_μB": 0, "structure": "One F lies on a 6-fold site of O, with 5 Mg at 2.12 to 2.19 Å and 1 Li at 2.34 Å. One Li lies on a 6-fold site of Mg, with 5 O at 1.99 to 2.15 Å and 1 F at 2.34 Å. Those two atoms are 2.34 Å apart.", "energy_eV": {"HSE06": 1479.208}, "of_which_Kumagai_Oba_correction_eV": 0, "nearest_atoms": ["F 1.17 0.00 0.00", "Li -1.17 0.00 0.00", "O -3.16 0.00 0.00", "Mg 3.29 0.00 0.00", "O -0.98 0.00 -2.14", "O -0.99 -2.14 0.00", "O -0.98 0.00 2.14", "O -0.98 2.15 0.00", "Mg 1.07 -2.18 0.00", "Mg 1.06 0.00 2.19", "Mg 1.07 0.00 -2.18", "Mg 1.07 2.19 0.00", "Mg -3.08 -2.08 0.00", "Mg -3.08 0.00 -2.08", "Mg -3.08 0.00 2.08", "Mg -3.08 2.08 0.00", "O 3.18 -2.08 0.00", "O 3.18 0.00 2.08", "O 3.18 0.00 -2.08", "O 3.18 2.09 0.00", "Mg -1.01 -2.07 -2.07", "Mg -1.01 2.07 -2.07", "Mg -1.01 -2.07 2.07", "Mg -1.00 2.07 2.07", "O 1.10 -2.08 2.08", "O 1.10 -2.08 -2.08"]}], "search": {"charges_tried": [-2, -1, 0, 1, 2], "r2SCAN_relaxations_in_the_small_cell": 190, "r2SCAN_relaxations_in_the_main_cell": 14, "HSE06_relaxations": 9}, "host_crystal": {"lattice": "relaxed in r²SCAN", "primitive_cell_Å": ["2.1022 -2.1022 0.0000", "-2.1022 0.0000 -2.1022", "2.1022 2.1022 0.0000"], "atoms_Å": ["Mg 0.0000 0.0000 0.0000", "O 2.1022 0.0000 0.0000"], "static_permittivity_in_r2SCAN_xx_yy_zz": [9.8, 9.8, 9.8], "supercells": {"small": {"atoms": 78, "nearest_image_Å": 9.9}, "main": {"atoms": 160, "nearest_image_Å": 12.6, "matrix": [[1, 4, 5], [-1, -2, 3], [3, -2, -1]], "k_point": [0.23, -0.23, -0.25]}, "large": {"atoms": 350, "nearest_image_Å": 16}}}, "run_times": ["search of many r²SCAN relaxations, four at a time, in the small cell, 8 runs (78 atoms): 350 to 665 s each on 16 vCPUs (AMD EPYC, Intel Xeon).", "r²SCAN relaxation, in the main cell, 18 runs: 43 to 198 s each on 8 vCPUs (AMD EPYC).", "HSE06 band edges, in the primitive cell (2 atoms): 10 s on 32 vCPUs (AMD EPYC).", "r²SCAN band edges, in the primitive cell, 2 runs (2 atoms): 6 to 21 s each on 32 vCPUs (AMD EPYC).", "HSE06 relaxation, in the main cell, 10 runs: 5 to 56 s each on one H100.", "r²SCAN relaxation, in the large cell, 2 runs: 5 to 6 s each on one H100.", "PBE0 relaxation, in the main cell, 3 runs: 5 to 12 s each on one H100.", "PBE0 band edges, in the primitive cell (2 atoms): 7 s on 32 vCPUs (AMD EPYC)."]}